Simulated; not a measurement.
{"formula": "PuPtH6", "space_group": "R-3m", "property": "magnetic ground state among collinear orders", "method": {"name": "r²SCAN", "program": "dft", "known_error": "On compounds of Ce, Yb and the actinides in our tests, it told rightly whether a magnet has a net moment or is an antiferromagnet in 29 of 41, and gave moments to 30 of 43 that have no magnetic order."}, "notes": ["The moments are spins alone, and a site's is that within a sphere whose radius is about 0.4 of its atom's shortest bond.", "The values with spin–orbit coupling rest on a further run, with no atom moved and the spins started along c. All the others leave it out. A small change in an actinide's spin doesn't show that the coupling matters little.", "A partly filled 5f shell has several states in r²SCAN, and a calculation can end in one that is up to 0.1 eV per atom above the lowest, with another gap and another ranking of the magnetic orders. In our tests, r²SCAN's volumes for metals with moments on plutonium ran from 6% too small to 10% too large.", "The moments on plutonium are the spins alone, without the orbital moment, which opposes the spin and is usually as large or larger. The real moments on plutonium, and their order, may be quite different, and in many such metals they vanish. With five 5f electrons plutonium's real moment is about 1 μB at most, and with six it is zero, so a larger spin here doesn't mean a larger real moment.", "DFT can miss strong correlation in the 5f bands of plutonium, so the real states at the Fermi level may be quite different.", "r²SCAN can give a metal moments that are too large, or that the real one lacks, and can choose the wrong order."], "caution": "Some of these results are doubtful; see the notes after them.", "values": {"magnetic_order": "antiferromagnetic", "kind_of_order_is_decided_in_this_method": true, "net_moment_μB_per_formula_unit": 0.0, "site_moments_μB": {"Pu": [4.99, -4.99], "Pt": [0.04, -0.04]}, "with_spin_orbit": {"sizes_of_spin_moments_μB": {"Pu": 4.79}}, "without_it_on_the_same_k_points": {"sizes_of_spin_moments_μB": {"Pu": 4.99}}, "list_of_orders": [{"order": "the ground state's order (spins opposed in 2/3 of the Pu–Pu pairs at 4.61 Å and 2/3 at 4.87 Å)", "energy_meV_per_magnetic_atom": -2.9}, {"order": "parallel spins", "energy_meV_per_magnetic_atom": 0}, {"order": "spins opposed in 2/3 of the Pu–Pu pairs at 4.61 Å and 1/3 at 4.87 Å", "energy_meV_per_magnetic_atom": 14.2}, {"order": "spins opposed in 1/3 of the Pu–Pu pairs at 4.61 Å and 2/3 at 4.87 Å", "energy_meV_per_magnetic_atom": 15.4}]}, "structure": {"cell": {"a": 4.612, "c": 12.225}, "sites": [["Pu", "3a", 0, 0, 0], ["Pt", "3b", 0, 0, 0.5], ["H", "18h", 0.1621, 0.8379, 0.2428]], "relaxed_in": "r²SCAN", "starting_structure": "a calculated one from the Alexandria database"}, "ground_state": {"method": "r²SCAN", "program": "dft", "energy_above_hull_meV_per_atom": 0}, "notes_on_the_results": {"notes": ["By their coarse meshes of k-points, the list's energies can be several meV off.", "Spins are opposed in 2/3 of the Pu–Pu pairs at 4.61 Å and in 2/3 at 4.87 Å. The spins form alternating (012) layers, 3.3 Å apart.", "This is the lowest state found from five collinear starts. The list's distances and energies, per Pu, are from rougher runs with fewer k-points, on the structure relaxed from parallel spins. With the two compared states relaxed and with the full k-points, this state lies 4.4 meV per Pu below parallel spins. The list leaves out further states, from +47 up.", "Spin–orbit coupling takes the ground state's density of states at the Fermi level from 0.24 to 0.46 per eV per atom."]}}